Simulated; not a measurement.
{"formula": "Al2TeSe2", "space_group": "I4_1md", "property": "point defect", "of": {"defect": "Cr on Al's site"}, "method": {"name": "HSE06 supercell at one k-point, with the atoms held where r²SCAN+rVV10 left them after a search in PBEsol, and corrected for its size", "program": "VASP 6.6.1, with our DFT code for the band gap and the permittivities, and pydefect 0.10.1 for the correction", "known_error": "Twelve levels of V to Ni in five semiconductors, none an oxide or halide, lay 0.2 eV too near the valence band on average and up to 0.75."}, "notes": ["Charges from +3 to −3 were calculated, in a supercell of 50 atoms whose images lie 10.7 Å apart. There, at one mean-value k-point, away from Γ, VASP relaxed 43 defect structures with PBEsol, and then, with r²SCAN+rVV10, the best at each charge that the defect held. A relaxation stops, often at its first step in the second functional, once it is predicted to gain under 4 meV more in the first or 8 meV in the second, and that gain is counted. One that runs out of steps may have up to 50 meV left. The size correction (after Kumagai and Oba) uses a static permittivity of 6.8 to 8.1 by axis.", "Where Cr has a partly filled d or f shell, its levels are less sure, since its structures and spins come from semilocal functionals, and a hybrid too can misplace such a shell.", "Only the nearest neighbours are listed, so longer bonds may be left out.", "The remaining notes are on the crystal's structure and ground state.", "The gap in r²SCAN+rVV10 is typically 20 to 30% too narrow, by our tests.", "With spin–orbit coupling a gap in r²SCAN+rVV10 is usually too narrow, so it needn't be nearer the real one than the gap without."], "caution": "Some of these results are doubtful; see the notes after them.", "values": {"host_band_gap_eV": 3.29, "stable_charges": [0, -1, -2], "further_charges_may_be_stable": true, "transition_levels": [{"charges": "0/-1", "above_valence_band_eV": 1.08, "below_conduction_band_eV": 2.2}, {"charges": "-1/-2", "above_valence_band_eV": 2.74, "below_conduction_band_eV": 0.55}]}, "structure": {"cell": {"a": 7.27, "c": 10.669}, "sites": [["Al", "8b", 0, 0.2213, 0], ["Te", "4a", 0, 0, 0.6017], ["Se", "8b", 0, 0.25, 0.2249]], "relaxed_in": "r²SCAN+rVV10", "starting_structure": "a calculated one, made by putting other elements into a structure from the Materials Project or the Crystallography Open Database and relaxing it with the learned potential PET-OMat"}, "ground_state": {"method": "r²SCAN+rVV10", "program": "our DFT code", "energy_above_hull_meV_per_atom": 0, "magnetic_order": "none"}, "notes_on_the_results": {"notes": ["VASP then ran HSE06 on six of the defect's structures and on the perfect cell, with the atoms held. Those are the states that were stable in r²SCAN or might become so, with any other spin that lay lowest in PBEsol but that neither of the two could hold, and the hybrid hasn't tested any other charge. The valence-band top is the perfect cell's highest level, moved by r²SCAN's step from its k-point to the true top, and the gap of 3.3 eV is HSE06's by our DFT code. These values leave out spin–orbit coupling, which narrows the ground state's gap by 0.12 eV.", "As the Fermi level rises through the gap, the defect's charge goes from 0 to −1, then −2. (0/−1) lies 1.08 eV above the valence-band top and 2.20 eV below the conduction-band bottom. (−1/−2) lies 2.74 eV above the valence-band top and 0.55 eV below the conduction-band bottom. No positive state was found to be stable in the gap (though the crossing (+1/0) lies only 0.01 eV inside the valence band).", "Counting from the valence-band top, the study from r²SCAN+rVV10's energies, in the same gap, has (+1/0) at 0.32 eV; (0/−1) at 1.37 eV; (−1/−2) at 2.71 eV.", "At a charge of 0, with three unpaired electrons and 88% of the atoms' spin on one Cr, it has 3 Se at 2.46 Å and 1 Te at 2.58 Å, where Al had 3 Se at 2.41 to 2.44 Å and 1 Te at 2.57 Å. At a charge of −1, with four unpaired electrons and 94% of the atoms' spin on one Cr, it has 3 Se at 2.52 to 2.60 Å and 1 Te at 2.65 Å, where Al had 3 Se at 2.41 to 2.44 Å and 1 Te at 2.57 Å. At a charge of −2, with five unpaired electrons and 96% of the atoms' spin on one Cr, it has 3 Se at 2.60 to 2.69 Å and 1 Te at 2.72 Å, where Al had 3 Se at 2.41 to 2.44 Å and 1 Te at 2.57 Å, and lies 0.3 Å off the site.", "At a charge of +3 the run of a structure that isn't among the stable ones in r²SCAN didn't finish soundly, and is left out.", "HSE06 often makes so wide a gap too narrow, by a few tenths of an eV or, in the widest, by over 2 eV, so levels may lie further from one edge or both than is given, and one just inside the true gap may be missed."]}, "run_times": {"this_property": ["Our DFT code, r²SCAN single point, 2 runs (10 atoms): 10 s (75 k-points) and 13 s (5×5×5 k-mesh) on 4 vCPUs (AMD EPYC).", "Our DFT code, r²SCAN single point with band energies, 2 runs (10 atoms, 75 k-points): 21 s (bands at 43 k-points) and 21 s (bands at 28 k-points) on 4 vCPUs (AMD EPYC).", "Our DFT code, HSE06 single point with band energies (10 atoms, 75 k-points, bands at 2 k-points): 1.7 min on 16 vCPUs (Intel Xeon).", "Our DFT code, r²SCAN single point with band energies (10 atoms, 75 k-points, bands at 4 k-points): 13 s on 4 vCPUs (Intel Xeon).", "Our DFT code, r²SCAN DFPT Γ-point phonons, permittivity and Born charges with their ground state (10 atoms, 75 k-points, further k-points of its own for the field's response): 65 s on 16 vCPUs (Intel Xeon).", "pydefect, finite-size charge corrections, 48 runs: 1 to 3 s each on 4 vCPUs, summing to 98 s.", "Its runs, timed or not, include those on the perfect crystal, and the semilocal search for the defect's structures."]}}